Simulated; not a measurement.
{"subject": "Diffusion of one Ti adatom on monolayer 1T-ZrS₂", "series": ["Adatoms on monolayer 1T-ZrS₂, in which the adatom changes", "Ti adatoms on free-standing monolayers, in which the monolayer changes"], "substrate": "The cell has Zr₁₆S₃₂ and one adatom, in 14.71 × 14.71 Å at 60°, and is 18.4 Å high. The sheet is free-standing, with no atom held, and its unstrained r²SCAN+rVV10 lattice constant is 3.678 Å. The clean slab was relaxed in each semilocal method, also from one random shake, which found nothing lower by over 0.02 eV.", "method": {"r²SCAN+rVV10": "Plane-wave PAW in the DFT code, with a cutoff of 450 eV (the middle of a smooth one), 2 × 2 k-points centred on Γ, Gaussian smearing of 0.01 eV extrapolated to zero, and a dipole correction. Spin is collinear, with a free moment. Each site and saddle is converged to 0.03 eV/Å on DFT's own forces, and each saddle's DFT curvature along its path is negative or nearly zero, unless a doubt says otherwise. Forces had an SCF tolerance of 1e-6 eV an atom, which is looser than the default. Each energy had the default, and the program's search for lower electronic states.", "rev-vdW-DF2": "Converged in the same way at its own lattice constant (-0.4%), with a cutoff of 420 eV. Its points began at r²SCAN+rVV10's, and it had no search of its own for other sites or paths.", "PBEsol": "Converged in the same way at its own lattice constant (-1.2%), with a cutoff of 420 eV. Its points began at r²SCAN+rVV10's, and it had no search of its own for other sites or paths.", "HSE06+D3(BJ)": "Single points on r²SCAN+rVV10's structures, at 420 eV, with the search for lower electronic states. D3 has its published weights, under which its coefficients can jump along a path, so the barriers are HSE06's without it. Only each route's highest saddle was repeated.", "search": "The learned potential PET-MAD-S v1.6.0 and then PET-OMat-S v1.0.0, corrected to this case's 18 r²SCAN+rVV10 points, proposed the structures. From 8 unlike places it found 2 sites and traced 2 paths between sites. Exchange with the surface's atoms isn't covered. Every energy here is DFT's, but which sites a saddle joins, and the stability of each point in other directions, rest on that corrected potential.", "left_out": "The energies have no zero-point or thermal part, and no spin–orbit coupling. The cell is neutral, and the surface has no defects but those named."}, "known_errors": ["Against 87 measured barriers on flat faces, mostly of metals, r²SCAN+rVV10's median error is 26% (0.08 eV), more often too high than too low, which misses our mark of 20%. Between cases that share an adatom or a substrate and differ by over 0.1 eV, it has the right order in 169 of 186 pairs, with a mean error of 47% of the mean difference. The measurements have errors too, and those of different laboratories sometimes differ severalfold. Only 9 of them aren't on metals (Ge(001), Si(001), TiO2(110), graphene), and there the median error is 31% (0.09 eV), or 26% in PBEsol.", "Against 26 measured adsorption energies of metal atoms, nearly all on metals, r²SCAN+rVV10's median error is 26% (0.53 eV; always guessing the measured median gives 15%), and it binds too strongly in 21. That misses our mark of 10%.", "A harder search from other starts, begun on another potential, was made for 10 random cases of this sort. It changed 1 of 8 barriers by over 0.03 eV (+0.03 eV), and 1 more had a value in only one of the searches. Rearranged structures are only met by chance, and it met one over 0.1 eV below the usual search's lowest in none of those cases. In one its lowest site was 0.4 eV (15%) higher.", "In 5 random cases on sheets, a wider cell changed barriers by a mean of 0.01 eV (2% of their mean size) and at most 0.02 eV, and adsorption energies by a mean of 0.03 eV (1% of their mean size) and at most 0.08 eV. In 1 case the larger cell gave no barrier."], "meanings": "An adsorption energy is from the clean slab and the free atom, and is negative where the atom binds. A barrier for hopping is the highest saddle on the lowest route that was found from the adatom's lowest site to a copy of it, less that site's energy. A structure counts as rearranged, and not as a site, if an atom of the slab has left its place, or if the adatom lies over 2 Å below where it would touch the slab from above (by covalent radii).", "doubts": ["Some of these results are doubtful; see the notes after them."], "energies_eV": {"barrier for hopping, in the easiest direction": {"r²SCAN+rVV10": 1.142, "rev-vdW-DF2": 1.139, "PBEsol": 1.217, "HSE06": 1.019}, "adsorption energy": {"r²SCAN+rVV10": -4.648, "rev-vdW-DF2": -5.177, "PBEsol": -5.81, "HSE06+D3(BJ)": -4.454}}, "agreement_between_methods": ["The barrier for hopping spans 0.198 eV among these 4 methods, or 18% of their mean size.", "The adsorption energy spans 1.356 eV among these 4 methods, or 27% of their mean size.", "They agree on the sign of each energy that more than one of them gives."], "rates_per_second": {"about": "At 25, 100, 250 and 400 °C, for crossing one copy of that saddle from the site that its barrier counts from, by transition-state theory with no tunnelling or recrossing. Every method takes r²SCAN+rVV10's prefactors, which treat the adatom alone, on a held slab, as a quantum harmonic oscillator. The prefactors haven't been checked against measurements, and an error of 0.1 eV in a barrier changes a rate 49-fold at 25 °C and 5.6-fold at 400 °C.", "hopping, in the easiest direction": {"prefactor": "7.6e12, 7.4e12, 7.3e12, 7.3e12 (from vibrations of 5.6, 7.7 and 7.8 THz at the site, and 5.9 and 7.9 THz across the saddle)", "r²SCAN+rVV10": "3.8e-7, 2.8e-3, 7.3e1, 2.0e4", "rev-vdW-DF2": "4.2e-7, 3.1e-3, 7.8e1, 2.2e4", "PBEsol": "2.0e-8, 2.7e-4, 1.4e1, 5.6e3", "HSE06": "4.5e-5, 1.3e-1, 1.1e3, 1.7e5", "fastest_over_slowest": "2.2e3, 4.7e2, 81, 30"}}, "routes_in_r²SCAN+rVV10": {"barrier for hopping, in the easiest direction": "Routes of this height span the whole plane. On the corrected potential one of them has 2 moves, of 2.1 and 2.1 Å, and advances by (1.8, 3.2) Å."}, "sites_and_saddles_in_r²SCAN+rVV10": {"lowest site": {"place": "the site above a chalcogen of the lower plane", "nearest_neighbours_A": "1 S at 2.33, 2 S at 2.34, 2 Zr at 3.19, 1 Zr at 3.22", "height_over_the_clean_slab's_outermost_atom_A": 0.9, "most_displaced_atom_of_the_slab": "S, by 0.09 Å", "adatom's_Bader_charge_e": 1.36, "adatom's_Hirshfeld_moment_muB": 1.45, "cell's_moment_muB": 2.0, "atoms_around_the_adatom_A": "Ti 0.00 0.00 0.00; S 1.89 -1.09 -0.83; S -1.90 -1.08 -0.83; S -0.01 2.18 -0.83; Zr -0.01 -2.13 -2.37; Zr 1.85 1.07 -2.37; Zr -1.87 1.08 -2.39; S 0.00 0.00 -3.79"}, "saddle of the hop": {"energy_over_the_lowest_site_eV": 1.142, "place": "1.0 Å from the site above Zr", "nearest_neighbours_A": "2 S at 2.34, 1 Zr at 2.98", "height_over_the_clean_slab's_outermost_atom_A": 1.14, "most_displaced_atom_of_the_slab": "Zr, by 0.24 Å", "adatom's_Bader_charge_e": 1.25, "adatom's_Hirshfeld_moment_muB": 1.96, "cell's_moment_muB": 2.0, "adatom's_rough_share_of_the_motion_along_the_path": 0.9, "atoms_around_the_adatom_A": "Ti 0.00 0.00 0.00; S 0.94 -1.74 -1.25; S -1.04 1.68 -1.25; Zr 0.84 0.48 -2.82; S 2.48 1.43 -1.07; S -2.72 -1.57 -1.07; Zr -1.03 -2.74 -2.66; Zr -2.89 0.48 -2.66"}, "other site 1": {"energy_over_the_lowest_site_eV": 0.57, "place": "the site above Zr", "nearest_neighbours_A": "3 S at 2.39, 1 Zr at 2.80", "height_over_the_clean_slab's_outermost_atom_A": 1.09, "most_displaced_atom_of_the_slab": "Zr, by 0.27 Å", "adatom's_Bader_charge_e": 1.32, "adatom's_Hirshfeld_moment_muB": 1.76, "cell's_moment_muB": 2.0, "atoms_around_the_adatom_A": "Ti 0.00 0.00 0.00; S 0.00 -2.12 -1.11; S -1.83 1.06 -1.11; S 1.84 1.06 -1.11; Zr 0.00 0.00 -2.80; S -3.64 -2.10 -1.08; S 0.00 4.20 -1.08; S 3.64 -2.10 -1.08"}}, "clean_surface": {"band_edges_on_a_Γ_centred_3x3_mesh_from_the_vacuum_eV": {"r²SCAN+rVV10": [-6.8, -5.26], "HSE06+D3(BJ)": [-7.11, -5.08]}, "the_same_at_the_k_points_of_the_adatom's_runs,_which_can_miss_the_edges": {"r²SCAN+rVV10": [-6.8, -5.27], "HSE06+D3(BJ)": [-7.11, -5.08]}}, "free_atom": {"moment_muB": {"r²SCAN+rVV10": 4.0, "rev-vdW-DF2": 3.5, "PBEsol": 4.0, "HSE06+D3(BJ)": 2.0}, "note": "Each is that method's lowest state, while the real atom has 2 unpaired electrons (by ASE's table)."}, "notes_on_the_results": {"doubts": ["In r²SCAN+rVV10 the lowest site, saddle of the hop and other site 1 have partly filled or nearly touching levels, so the energy and moment there may depend on the cell and the k-mesh, and no polaron was sought.", "For the lowest site and saddle of the hop, the program warned in HSE06+D3(BJ) of excitonic instability.", "For the saddle of the hop, the program warned in HSE06+D3(BJ) that the state's uneven filling of the k-points may be an artefact of exact exchange.", "In HSE06+D3(BJ) the lowest site and saddle of the hop have partly filled or nearly touching levels, so the energy and moment there may depend on the cell and the k-mesh, and no polaron was sought.", "In rev-vdW-DF2 and PBEsol the spin differs between a site and its saddle. The barrier assumes that it changes freely, and a crossing of the two states elsewhere on the path could lie higher."]}, "run_times": ["r²SCAN+rVV10 scan of a sheet's lattice constant in the DFT code (3 atoms): 15 s on 8 vCPUs (AMD EPYC).", "r²SCAN+rVV10 relaxation of a clean slab (48 atoms): 91 s on 16 vCPUs (AMD EPYC).", "search for sites and paths on the learned potential PET-MAD-S v1.6.0 (49 atoms): 58 s on 8 vCPUs (Intel Xeon).", "r²SCAN+rVV10 single points that steer the search in the DFT code, 4 runs (49 atoms): 17 to 22 s each on one H100.", "search for sites and paths on the learned potential PET-OMat-S v1.0.0, corrected to the DFT points so far, 3 runs (49 atoms): 50 to 278 s each on 8 vCPUs (AMD EPYC, Intel Xeon).", "r²SCAN+rVV10 points that settle a minimum, and its search for lower states, in the DFT code, 2 runs (49 atoms): 43 to 47 s each on one H100.", "r²SCAN+rVV10 points that settle a saddle, and its search for lower states, in the DFT code (49 atoms): 31 s on one H100.", "r²SCAN+rVV10 single point of a clean slab, with the search for lower states, in the DFT code (48 atoms): 91 s on 16 vCPUs (AMD EPYC).", "r²SCAN+rVV10 states of a free atom in the DFT code (1 atoms): 146 s on 8 vCPUs (AMD EPYC).", "r²SCAN+rVV10 single point of a clean slab, for its band edges, in the DFT code (48 atoms): 8 s on one H200.", "r²SCAN+rVV10 single points for the adatom's vibrations in the DFT code, 2 runs (49 atoms): 23 to 33 s each on one H100.", "rev-vdW-DF2 scan of a sheet's lattice constant in the DFT code (3 atoms): 20 s on 8 vCPUs (AMD EPYC).", "rev-vdW-DF2 relaxation of a clean slab, 2 runs (48 atoms): 13 to 60 s each on 16 vCPUs (AMD EPYC).", "rev-vdW-DF2 single point of a clean slab, with the search for lower states, in the DFT code (48 atoms): 45 s on 16 vCPUs (AMD EPYC).", "rev-vdW-DF2 states of a free atom in the DFT code (1 atoms): 72 s on 8 vCPUs (AMD EPYC).", "rev-vdW-DF2 points that settle a minimum, and its search for lower states, in the DFT code (49 atoms): 31 s on one H100.", "rev-vdW-DF2 points that settle a saddle, and its search for lower states, in the DFT code (49 atoms): 43 s on one H100.", "PBEsol scan of a sheet's lattice constant in the DFT code (3 atoms): 11 s on 8 vCPUs (AMD EPYC).", "PBEsol relaxation of a clean slab, 2 runs (48 atoms): 12 to 39 s each on 16 vCPUs (AMD EPYC).", "PBEsol single point of a clean slab, with the search for lower states, in the DFT code (48 atoms): 30 s on 16 vCPUs (AMD EPYC).", "PBEsol states of a free atom in the DFT code (1 atoms): 24 s on 8 vCPUs (AMD EPYC).", "PBEsol points that settle a minimum, and its search for lower states, in the DFT code (49 atoms): 22 s on one H100.", "PBEsol points that settle a saddle, and its search for lower states, in the DFT code (49 atoms): 33 s on one H100.", "HSE06+D3(BJ) single point of a clean slab, with the search for lower states, in the DFT code (48 atoms): 27 s on one H200.", "HSE06+D3(BJ) states of a free atom in the DFT code (1 atoms): 34 s on 8 vCPUs (AMD EPYC).", "HSE06+D3(BJ) single point of a clean slab, for its band edges, in the DFT code (48 atoms): 14 s on one H200.", "HSE06+D3(BJ) single points, with the search for lower states, in the DFT code (49 atoms): 61 s on one H100."]}